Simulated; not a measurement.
{"formula": "Hf3PdAl3Si2", "space_group": "P-62m", "property": "orbital make-up of the electronic states", "method": {"name": "r²SCAN, with Löwdin's projections of the states", "program": "our DFT code", "known_error": "In our tests on 61 crystals, our DFT code and VASP agreed within 0.05 eV on a centre and 1 point on a share nine times in ten, but another choice of orbitals often changes a share by 10 to 60% of itself, and typically moves a centre by 0.1 eV, or by 0.3 for an early metal's d and 0.7 for a metal's p."}, "notes": ["Our DFT code projects the states on free atoms' orbitals, made orthogonal by Löwdin's method, and our own script averages over energy, so counts and shares are approximate.", "A shell's centre is the mean energy of the middle 80% of its filled states, over all its element's atoms, and its marks are the means around their 10% and 90% points. Its count includes its share of the bonds, so a formally empty shell has one too.", "Energies are from the Fermi level, and states are counted down to −12 eV, or −17 for Hf 5d, Al 3p and Si 3p. A shell may have gaps between its marks, so its centre is a mean and needn't be a level. Weight in a distant band can pull a mark far out, and the centre too.", "Densities of states are of both spins, and are converged to about 5%, except beside narrow peaks and in dips. Those at the Fermi level are averaged over about 0.1 eV, so beside a steep edge they take in its tail.", "The rest of the states lies in shells that aren't named, such as most elements' outer s, or in no orbital, as between the atoms. Most metals' empty p shells aren't projected on, so their neighbours' counts and shares take in part of that weight.", "These states are calculated without spin–orbit coupling, which would split Hf 5d."], "structure": {"cell": {"a": 6.636, "c": 3.893}, "sites": [["Hf", "3f", 0.4247, 0, 0], ["Pd", "1a", 0, 0, 0], ["Al", "3g", 0.7541, 0, 0.5], ["Si", "2d", "1/3", "2/3", 0.5]], "relaxed_in": "r²SCAN", "starting_structure": "a calculated one from the Alexandria database"}, "values": {"filled_shells": {"Hf 5d": {"electrons_per_atom": 3.2, "centre_eV": -2.69, "lower_mark_eV": -7.0, "upper_mark_eV": -0.2}, "Pd 4d": {"electrons_per_atom": 9.3, "centre_eV": -4.81, "lower_mark_eV": -6.1, "upper_mark_eV": -3.1}, "Al 3p": {"electrons_per_atom": 2.3, "centre_eV": -4.21, "lower_mark_eV": -8.9, "upper_mark_eV": -1.0}, "Si 3p": {"electrons_per_atom": 2.9, "centre_eV": -4.01, "lower_mark_eV": -7.1, "upper_mark_eV": -1.9}}, "states_at_the_fermi_level_per_eV_per_atom": 0.61, "mean_states_per_eV_per_atom_in_ranges_from_the_fermi_level": {"−1.5 to 0 eV": 0.4, "−0.3 to 0 eV": 0.65, "0 to 0.3 eV": 0.46, "0 to 1.5 eV": 0.47}, "shares_at_the_fermi_level_percent": {"Hf 5d": 68, "Al 3p": 10, "Si 3p": 6, "Pd 4d": 4, "the rest": 12}, "states_at_the_fermi_level_per_eV_per_atom_of_its_element": {"Hf 5d": 1.23, "Pd 4d": 0.2, "Al 3p": 0.19, "Si 3p": 0.17}}, "ground_state": {"method": "r²SCAN", "program": "our DFT code", "energy_above_hull_meV_per_atom": 93, "magnetic_order": "none"}, "notes_on_the_results": {"notes": ["Within 1.5 eV of the Fermi level the density of states, per eV and atom and averaged over about 0.1 eV, is highest (0.70) at −0.05 eV. Within 1.5 eV of the Fermi level it is lowest (0.25) at −1.45 eV."]}, "run_times": {"this_property": ["Our DFT code, r²SCAN single point with density of states (9 atoms, 324 k-points, 2,448-point k-mesh for the density of states): 33 s on 16 vCPUs (Intel Xeon)."]}}